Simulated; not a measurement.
{"formula": "RbZn4(BO3)3", "space_group": "P2/c", "property": "point defect", "of": {"defect": "Ba on Rb's site"}, "method": {"name": "HSE06 supercell at one k-point, with the atoms held where r²SCAN left them after a search in PBEsol, and corrected for its size", "program": "VASP 6.6.1, with our DFT code for the band gap and the permittivities, and pydefect 0.10.1 for the correction"}, "notes": ["Charges from +1 to −1 were calculated, in a supercell of 68 atoms whose images lie 8.5 Å apart. There, at one mean-value k-point, away from Γ, VASP relaxed eleven defect structures with PBEsol, and then, with r²SCAN, the best at each charge that the defect held. A relaxation stops, often at its first step in the second functional, once it is predicted to gain under 4 meV more in the first or 8 meV in the second, and that gain is counted. One that runs out of steps may have up to 50 meV left. The size correction (after Kumagai and Oba) uses a static permittivity of 6.7 to 8.2 by axis.", "This Ba has its usual valence at a charge of +1, so at −1 the last electrons may be trapped on the host's atoms beside it. Only the nearest neighbours are listed, so longer bonds may be left out.", "The remaining notes are on the crystal's structure and ground state.", "The gap in r²SCAN is typically 20 to 30% too narrow, by our tests."], "caution": "Some of these results are doubtful; see the notes after them.", "values": {"host_band_gap_eV": 4.76, "stable_charges": [1, -1], "transition_levels": [{"charges": "+1/-1", "above_valence_band_eV": 4.38, "below_conduction_band_eV": 0.38}]}, "structure": {"cell": {"a": 6.854, "b": 5, "c": 12.696, "beta": 92.46}, "sites": [["Rb", "2e", 0, 0.2289, 0.25], ["Zn", "4g", 0.209, 0.3348, 0.5609], ["Zn", "4g", 0.487, 0.1494, 0.1246], ["B", "2f", 0.5, 0.6538, 0.25], ["B", "4g", 0.1897, 0.1531, 0.9535], ["O", "2f", 0.5, 0.3773, 0.25], ["O", "4g", 0.0436, 0.2525, 0.8914], ["O", "4g", 0.2628, 0.1057, 0.4381], ["O", "4g", 0.2737, 0.2956, 0.0378], ["O", "4g", 0.4065, 0.2087, 0.669]], "relaxed_in": "r²SCAN", "starting_structure": "a measured one from the Crystallography Open Database"}, "ground_state": {"method": "r²SCAN", "program": "our DFT code", "energy_above_hull_meV_per_atom": 4, "magnetic_order": "none"}, "notes_on_the_results": {"notes": ["VASP then ran HSE06 on four of the defect's structures and on the perfect cell, with the atoms held. Those are the states that were stable in r²SCAN or might become so, and the hybrid hasn't tested any other charge. The valence-band top is the perfect cell's highest level, moved by r²SCAN's step from its k-point to the true top, and the gap of 4.8 eV is HSE06's by our DFT code.", "As the Fermi level rises through the gap, the defect's charge goes from +1 to −1. (+1/−1) lies 4.38 eV above the valence-band top and 0.38 eV below the conduction-band bottom. It takes more than one electron at once (negative U), and there the charge 0 lies 0.26 eV higher by a hydrogen-like estimate.", "Counting from the valence-band top, the study from r²SCAN's energies, in the same gap, has (+1/−1) at 4.27 eV.", "At a charge of +1, it has 10 O at 2.86 to 3.35 Å, 2 B at 3.35 Å and 2 Zn at 3.57 Å, where Rb had 10 O at 2.99 to 3.51 Å, 2 B at 3.42 Å and 2 Zn at 3.59 Å. At a charge of −1, it has 10 O at 2.66 to 3.27 Å, 2 B at 3.29 to 3.40 Å and 2 Zn at 3.61 to 3.72 Å, where Rb had 10 O at 2.99 to 3.51 Å, 2 B at 3.42 Å and 2 Zn at 3.59 Å (of which 1 O is now 3.90 Å away), and one O atom has moved 2.2 Å towards the defect's site.", "At a charge of −1 the extra electrons spread widely from each of the search's usual starting structures that settled in PBEsol, whose conduction band lies too low. So four distorted starting structures were relaxed again at a k-point where that band lies 0.86 eV higher. The lowest structure that kept those electrons localised was relaxed in r²SCAN at the usual k-point, and kept them there too.", "HSE06 often makes so wide a gap too narrow, by a few tenths of an eV or, in the widest, by over 2 eV, so levels may lie further from one edge or both than is given, and one just inside the true gap may be missed."], "on_the_method": {"known_error": "Twenty donors' levels were 0.13 eV from measured ones on average, but the eight deeper than 0.1 eV were 0.3 off and the worst 1.2."}}, "run_times": {"this_property": ["Our DFT code, r²SCAN single point (34 atoms, 24 k-points): 45 s on 4 vCPUs (Intel Xeon).", "Our DFT code, HSE06 single point with band energies (34 atoms, 18 k-points, bands at 1 k-point): 2.6 min on 16 vCPUs (Intel Xeon).", "Our DFT code, r²SCAN single point with band energies (34 atoms, 50 k-points, bands at 4 k-points): 18 s on 16 vCPUs (Intel Xeon).", "Our DFT code, r²SCAN DFPT Γ-point phonons, permittivity and Born charges with their ground state (34 atoms, 24 k-points, further k-points of its own for the field's response): 3.3 min on 16 vCPUs (Intel Xeon).", "pydefect, finite-size charge corrections, 19 runs: 2 to 3 s each on 4 vCPUs, summing to 49 s.", "Its runs, timed or not, include those on the perfect crystal, and the semilocal search for the defect's structures."]}}